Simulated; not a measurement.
{"formula": "AgTcBr5", "space_group": "C2/c", "property": "band gap", "method": {"name": "HSE06, without phonons or spin–orbit coupling", "program": "dft", "known_error": "In our one test on a magnet of a 4d or 5d metal HSE06's gap was about 2 eV wider than the measured one, and in 44 magnetic insulators of 3d metals it missed by 0.7 eV on average."}, "notes": ["The remaining notes are on the crystal's structure and ground state.", "r²SCAN+rVV10 can choose the wrong magnetic order, or give one to a crystal that really has none."], "caution": "The crystal's structure or ground state is in some doubt; see the notes after the results.", "structure": {"cell": {"a": 10.172, "b": 11.79, "c": 9.447, "beta": 132.17}, "sites": [["Ag", "4e", 0, 0.3752, 0.25], ["Tc", "4a", 0, 0, 0], ["Br", "4e", 0, 0.9112, 0.25], ["Br", "8f", 0.0889, 0.1943, 0.4929], ["Br", "8f", 0.179, 0.4521, 0.743]], "relaxed_in": "r²SCAN+rVV10", "starting_structure": "a calculated one from the Alexandria database"}, "values": {"band_gap_eV": 1.48, "gap_type": "direct", "valence_top_at": "Γ", "conduction_bottom_at": "Γ", "least_direct_gap_eV": 1.48}, "ground_state": {"method": "r²SCAN+rVV10", "program": "dft", "energy_above_hull_meV_per_atom": 90, "band_gap_eV": 0.82, "magnetic_order": "antiferromagnetic"}, "notes_on_the_results": {"notes": ["The remaining notes are on the crystal's structure and ground state.", "The crystal's relaxation moved far from the starting structure."]}, "run_times": {"this_property": ["HSE06 single point with band energies (14 atoms, 3×3×3 k-mesh, bands at 8 k-points, spin-polarised): 2.6 min on 16 vCPUs (Intel Xeon)."]}}